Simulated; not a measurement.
{"series": "The resistance of the (33-61) twin boundary in WC type conductors", "what_changes": "the conductor, and with it any crystal structure and the boundary's lowest form, such as which element lies on its plane", "about": "These values are gathered from the members' own records, and the series may have further members that aren't given here. A pair of members is compared in the methods that have both. The methods disagree on it if two put it in opposite orders, each by more than any stated margin, and it's otherwise too close to tell if one is within that margin. Signs are counted likewise. A percentage is null where the mean size is within the margin. Agreement between methods doesn't show that they're right.", "quantities": [{"quantity": "the specific resistance at 300 K, in fΩ m²", "methods_and_checks": [{"for": ["MoP (WC type)"], "about": "Landauer transmission from plane-wave DFT, in r²SCAN, PBEsol and LAK (the meta-GGA of Lebeda, Aschebrock and Kümmel), across one flat, ordered boundary that r²SCAN relaxed from potentials' proposals. The resistance leaves out the perfect crystals' ballistic one. We found no usable measurement of the resistance of a boundary or fault in such a compound. On elemental metals' clean boundaries this method missed its lab check, as in earlier studies, since real polycrystals resisted up to several times as much."}, {"for": ["TaN (WC type)"], "about": "Landauer transmission from plane-wave DFT, in r²SCAN, PBEsol and LDA, across one flat, ordered boundary that r²SCAN relaxed from potentials' proposals. The resistance leaves out the perfect crystals' ballistic one. We found no usable measurement of the resistance of a boundary or fault in such a compound. On elemental metals' clean boundaries this method missed its lab check, as in earlier studies, since real polycrystals resisted up to several times as much."}, {"for": ["WC (WC type)"], "about": "Landauer transmission from plane-wave DFT, in r²SCAN, PBEsol, LAK (the meta-GGA of Lebeda, Aschebrock and Kümmel) and PBEsol+SOC (with spin–orbit coupling), across one flat, ordered boundary that r²SCAN relaxed from potentials' proposals. The resistance leaves out the perfect crystals' ballistic one. We found no usable measurement of the resistance of a boundary or fault in such a compound. On elemental metals' clean boundaries this method missed its lab check, as in earlier studies, since real polycrystals resisted up to several times as much."}], "members": [{"member": "MoP (WC type)", "r²SCAN": 2.61, "PBEsol": 2.43, "LAK": 2.77}, {"member": "TaN (WC type)", "note": "In r²SCAN, PBEsol and LDA: a crystal has few channels. In LDA: the program warned of lost moment.", "r²SCAN": 170.0, "PBEsol": 74.3, "LDA": 69.0}, {"member": "WC (WC type)", "r²SCAN": 10.5, "PBEsol": 9.47, "LAK": 11.0, "PBEsol+SOC": 9.98}], "agreement": {"margin": 0.02, "all methods": {"on_each_member's_sign": {"agree": 3, "disagree": 0}, "on_each_pair's_order": {"agree": 3, "disagree": 0}}, "PBEsol against r²SCAN": {"on_each_member's_sign": {"agree": 3, "disagree": 0}, "on_each_pair's_order": {"agree": 3, "disagree": 0}, "mean_difference": -32.3, "mean_absolute_difference_as_percent_of_the_mean_size": 52.9, "mean_absolute_difference_in_changes_between_members_as_percent_of_their_mean_size": 57.1}, "LAK against r²SCAN": {"on_each_member's_sign": {"agree": 2, "disagree": 0}, "on_each_pair's_order": {"agree": 1, "disagree": 0}, "mean_difference": 0.33, "mean_absolute_difference_as_percent_of_the_mean_size": 5.0, "mean_absolute_difference_in_changes_between_members_as_percent_of_their_mean_size": 4.3}}}]}